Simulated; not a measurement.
{"formula": "Cs4Sm3TmSe8", "space_group": "R-3m", "property": "band gap", "method": {"name": "HSE06, without phonons or spin–orbit coupling", "program": "our DFT code", "known_error": "In our tests on six semiconductors with 4f electrons in the core, HSE06's gap was narrower than the measured one, mostly an edge of absorption, by 0.35 eV on average and by up to 0.6."}, "notes": ["Whether the gap is direct is left open, since the calculated cell is nearly 4 copies of a smaller one, whose bands it folds together.", "Real 4f levels can lie within the gap, and absorb light below it.", "The remaining notes are on the crystal's structure and ground state.", "Sm and Tm are calculated as trivalent, with their 4f electrons held in the core, so those moments and levels are left out. Their PAW files are pslibrary's, regenerated with an added f projector that was set by agreement with VASP.", "Sm's empty 4f level may really lie below the conduction band, and narrow the gap. Tm's empty 4f level may really lie below the conduction band, and narrow the gap."], "structure": {"cell": {"a": 8.512, "c": 24.968}, "sites": [["Cs", "3a", 0, 0, 0], ["Cs", "9e", 0.5, 0, 0], ["Sm", "9d", 0.5, 0, 0.5], ["Tm", "3b", 0, 0, 0.5], ["Se", "6c", 0, 0, 0.2303], ["Se", "18h", 0.1628, 0.8372, 0.5626]], "relaxed_in": "r²SCAN+rVV10", "starting_structure": "a calculated one from the Alexandria database"}, "values": {"band_gap_eV": 2.54, "gap_type": null, "least_direct_gap_eV": null}, "ground_state": {"method": "r²SCAN+rVV10", "program": "our DFT code", "energy_above_hull_meV_per_atom": 3, "band_gap_eV": 2.06, "magnetic_order_without_4f_moments": "none"}, "run_times": {"this_property": ["Our DFT code, HSE06 single point with band energies (16 atoms, 25 k-points, bands at 2 k-points): 1.9 min on 16 vCPUs (AMD EPYC)."]}}